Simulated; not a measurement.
{"formula": "Cs2InGaBr6", "space_group": "Fm-3m", "property": "orbital make-up of the electronic states", "method": {"name": "r²SCAN+rVV10, with Löwdin's projections of the states", "program": "our DFT code", "known_error": "In our tests on 61 crystals, our DFT code and VASP agreed within 0.05 eV on a centre and 1 point on a share nine times in ten, but another choice of orbitals often changes a share by 10 to 60% of itself, and typically moves a centre by 0.1 eV, or by 0.3 for an early metal's d and 0.7 for a metal's p."}, "notes": ["Our DFT code projects the states on free atoms' orbitals, made orthogonal by Löwdin's method, and our own script averages over energy, so counts and shares are approximate.", "A shell's centre is the mean energy of the middle 80% of its filled states, over all its element's atoms, and its marks are the means around their 10% and 90% points. Its count includes its share of the bonds, so a formally empty shell has one too.", "Energies are from the valence-band top, and states are counted down to −17 eV. A shell may have gaps between its marks, so its centre is a mean and needn't be a level. Weight in a distant band can pull a mark far out, and the centre too.", "The shares of the highest filled and the lowest empty state are means over any states that are degenerate with them. Those within 0.3 eV can differ, since a flatter band nearby can outweigh that state.", "The rest of the states lies in shells that aren't named, such as most elements' outer s, or in no orbital, as between the atoms. Most metals' empty p shells aren't projected on, so their neighbours' counts and shares take in part of that weight.", "The empty d shell of Cs isn't projected on, so the other atoms' shares take in part of that weight.", "These states are calculated without spin–orbit coupling, which would split Br 4p, Cs 5p and In 5p."], "caution": "The crystal's structure or ground state is in some doubt; see the notes after the results.", "structure": {"cell": {"a": 11.157}, "sites": [["Cs", "8c", 0.25, 0.25, 0.25], ["In", "4a", 0, 0, 0], ["Ga", "4b", 0.5, 0.5, 0.5], ["Br", "24e", 0.2412, 0, 0]], "relaxed_in": "r²SCAN+rVV10", "starting_structure": "a calculated one from the Open Quantum Materials Database"}, "values": {"filled_shells": {"Cs 5p": {"electrons_per_atom": 6.0, "centre_eV": -8.09, "lower_mark_eV": -8.1, "upper_mark_eV": -8.0}, "In 5s": {"electrons_per_atom": 1.0, "centre_eV": -6.73, "lower_mark_eV": -14.0, "upper_mark_eV": -2.8}, "In 5p": {"electrons_per_atom": 1.5, "centre_eV": null, "lower_mark_eV": null, "upper_mark_eV": -2.6}, "Ga 4s": {"electrons_per_atom": 1.8, "centre_eV": -3.49, "lower_mark_eV": -6.9, "upper_mark_eV": -0.2}, "Ga 4p": {"electrons_per_atom": 1.1, "centre_eV": null, "lower_mark_eV": null, "upper_mark_eV": -2.6}, "Br 4p": {"electrons_per_atom": 5.5, "centre_eV": -2.68, "lower_mark_eV": -4.7, "upper_mark_eV": -1.8}}, "shares_within_0.3_eV_of_the_valence_band_top_percent": {"Br 4p": 50, "Ga 4s": 41, "In 5p": 3, "In 5s": 2, "the rest": 4}, "shares_within_0.3_eV_of_the_conduction_band_bottom_percent": {"In 5s": 38, "Ga 4p": 27, "Br 4p": 23, "Ga 4s": 1, "In 5p": 1, "the rest": 10}, "shares_of_the_highest_filled_state_percent": {"Br 4p": 54, "Ga 4s": 39, "In 5s": 4, "the rest": 3}, "shares_of_the_lowest_empty_state_percent": {"In 5s": 40, "Ga 4p": 30, "Br 4p": 21, "the rest": 9}}, "ground_state": {"method": "r²SCAN+rVV10", "program": "our DFT code", "energy_above_hull_meV_per_atom": 44, "magnetic_order": "none"}, "notes_on_the_results": {"notes": ["Part of In 5p lies far down, among the s bands, which pull its lower mark down to −15.1 eV, and can pull its centre too, which comes out at −7.53 eV, so neither is given as a value.", "Part of Ga 4p lies far down, among the s bands, which pull its lower mark down to −15.2 eV, and can pull its centre too, which comes out at −6.02 eV, so neither is given as a value.", "The highest energy at which Cs 5p holds most of the states is −8.02 eV, and the next band begins 0.75 eV above that.", "The remaining notes are on the crystal's structure and ground state.", "The crystal's relaxation began in space group P2_1/c with 20 atoms in the primitive cell, and ended within 0.03 Å of the higher symmetry of space group Fm-3m.", "At its size, the gap in r²SCAN+rVV10 is typically 20 to 40% too narrow, by our tests, and can be under half the real one."]}, "run_times": {"this_property": ["Our DFT code, r²SCAN+rVV10 single point with density of states (10 atoms, 5×5×5 k-mesh, 10×10×10 k-mesh for the density of states): 15 s on 16 vCPUs (Intel Xeon)."]}}